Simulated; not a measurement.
{"formula": "Y4NiMn3O12", "space_group": "P-1", "property": "refractive index and optical absorption", "method": {"name": "r²SCAN+U by independent particles, moved to HSE06's gap, without excitons, local fields, phonons or spin–orbit coupling", "program": "dft", "known_error": "We have no test on magnets, and in our tests on 54 other crystals with direct gaps over 1.2 eV, it missed the refractive index measured below the gap by 3% on average."}, "notes": ["HSE06 can hold up moments and open a false gap in a compound that is really a metal, as many with one d electron or a mixed valence are.", "The onsets share the error of HSE06's gap. In our tests on 44 magnetic insulators of 3d metals, HSE06 missed the measured gap, mostly an edge of absorption, by 0.7 eV on average, and was usually too wide.", "Coordinates of k are in the reciprocal axes of the conventional cell.", "The remaining notes are on the crystal's structure and ground state.", "In our tests on oxides, the gap in r²SCAN with a U missed measured ones by 0.5 eV on average, and was about as often too wide as too narrow.", "r²SCAN+U can choose the wrong magnetic order, or give one to a crystal that really has none."], "caution": "Some of these results are doubtful; see the notes after them.", "values": {"refractive_index_at_long_wavelengths": 2.4, "electronic_permittivity": 5.76, "refractive_index_at_589_nm": 2.75, "refractive_index_at_589_nm_by_polarisation": {"at 37° from b": 2.55, "at 39° from a": 2.68, "at 12° from c": 3.06}, "birefringence_at_long_wavelengths": 0.133, "birefringence_at_589_nm": 0.506, "abbe_number": null, "onset_of_direct_absorption_at_1_per_μm_eV": 1.83, "onset_above_band_gap_eV": 0.17, "onset_of_direct_absorption_at_10_per_μm_eV": 2.2, "direct_absorption_at_589_nm_per_μm": 9.2, "efficiency_of_an_ideal_solar_cell_0.5_μm_thick_by_direct_absorption_percent": 23.3}, "structure": {"cell": {"a": 5.24, "b": 5.618, "c": 7.535, "alpha": 89.95, "beta": 90.64, "gamma": 90.61}, "sites": [["Y", "2i", 0.0197, 0.4227, 0.2454], ["Y", "2i", 0.4815, 0.9285, 0.2486], ["Ni", "1a", 0, 0, 0], ["Mn", "1b", 0, 0, 0.5], ["Mn", "1e", 0.5, 0.5, 0], ["Mn", "1h", 0.5, 0.5, 0.5], ["O", "2i", 0.1069, 0.966, 0.7441], ["O", "2i", 0.2038, 0.6857, 0.0519], ["O", "2i", 0.2059, 0.6799, 0.4424], ["O", "2i", 0.3037, 0.1874, 0.4464], ["O", "2i", 0.3188, 0.2084, 0.0573], ["O", "2i", 0.3882, 0.4617, 0.7591]], "relaxed_in": "r²SCAN+U (U = 2.4 eV on Ni and 1.7 eV on Mn)", "starting_structure": "a calculated one from the Materials Project"}, "ground_state": {"method": "r²SCAN+U", "program": "dft", "energy_above_hull_meV_per_atom": 8, "magnetic_order": "ferromagnetic"}, "notes_on_the_results": {"notes": ["Every transition is moved up by 1.22 eV, which makes the least direct gap 1.83 eV, as in HSE06. The band gap in HSE06 is 1.66 eV, and without phonons nothing is absorbed between the two.", "The transition across r²SCAN+U's least direct gap, at a point near k = (−0.31, 0.29, 0.06), is weak: its Kane energy 2|p|²/m is 0.33 eV, as a mean over polarisations. No transition at that point up to 3.0 eV higher has a mean Kane energy of 1 eV.", "Some polarisation reaches 1 per μm at 1.83 eV, and at 2.12 eV all of them do, a spread of 0.28 eV. The first polarisation lies at 43° from b and the last at 45° from b, 88° apart.", "Up to 9 eV, the mean ε₂, smoothed by 0.1 eV, has peaks of 4.5 at 2.5 eV, 3.1 at 4.0 eV and 3.3 at 6.6 eV.", "Light of 589 nm lies above the direct gap, so the index there is the real part of a complex one, which we haven't tested and which can change fast with the wavelength. The mean index doesn't rise from 656 nm to 486, where it is 2.95 and 2.25, so it has no Abbe number.", "Sunlight (AM1.5G) offers 23.6 mA/cm² above the band gap of 1.66 eV, of which a film 500 nm thick on a mirror, with no reflection at its front, absorbs 18.7 by direct transitions. With only the radiative loss of a perfect absorber with that gap, a film's efficiency would be 23.3%. That is as uncertain as the absorption near the edge.", "The shift exceeds the gap that it corrects, so the strength of the absorption near the edge is uncertain. Where that absorption is strong, the index is uncertain too, even at long wavelengths. In a magnet one shift for all transitions is crude, and those within an ion's own shell, which colour many such crystals, are missing."]}, "run_times": {"this_property": ["HSE06 single point with band energies (20 atoms, 32 k-points, bands at 3 k-points, spin-polarised): 60 s on 16 vCPUs (AMD EPYC).", "r²SCAN+U single point with independent-particle optics (20 atoms, 192 k-points, 188 bands, k·p interpolation between the k-points, spin-polarised): 2.8 min on 16 vCPUs (Intel Xeon).", "r²SCAN+U single point with independent-particle optics (20 atoms, 192 k-points, 1 k-point for the optics, 65 empty bands, spin-polarised): 94 s on 16 vCPUs (AMD EPYC).", "Together these used 86 vCPU-minutes."]}}